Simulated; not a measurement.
{"material": "Al0.75Sc0.25N with In on 16.7% of the cation sites, stress-free", "wanted": "its permittivity, stiffness and piezoelectric constants", "series": ["Wurtzites with 8 In on cation sites, in a cell of 48 formula units, stress-free: the host changes", "Al0.75Sc0.25N with 8 X on cation sites, in a cell of 48 formula units, stress-free: the element X changes", "Al0.75Sc0.25N with n In on cation sites, in a cell of 48 formula units, stress-free: the number n changes"], "method": "Plane-wave PAW DFT in our DFT code, at 0 K, in a neutral periodic cell of 48 formula units, Al28Sc12In8N48, with a smooth cutoff centred at 570 eV (510 in HSE06). Structures were searched with the learned potential PET-MAD, and relaxed on the forces of r²SCAN+rVV10. The cations are in one fixed quasi-random arrangement. The cell's a and c are relaxed, and it keeps its hexagonal shape. Values in r²SCAN, PBEsol, LDA and HSE06 are each relaxed again in that functional, on its own lattice. Gaps are between the last filled and the first empty level on four k-points that include Γ, after a search for lower electronic states. Optical permittivities and Born charges are by perturbation theory, on k-points that our DFT code refines. The ions' harmonic response, the stiffness and the Berry phases are by finite differences on the k-point (¼, ¼, ¼), and in HSE06 on those four points.", "definitions": "Permittivities are relative and at fixed strain, stiffnesses are at fixed field, and piezoelectric constants are the proper ones. All are those of one domain, with no part from moving walls, hopping defects or a change of phase. Axis 3 is c, from a cation to the anion that it bonds along c, and the tensors are averaged about it. d33f = e33/C33 and e31f = e31 − e33·C13/C33 are a clamped film's, kt² = e33²/(e33² + ε₀·ε33·C33), and the sound speed is the longitudinal one at open circuit. The effective polar frequency is that at which one vibration with all the Born charges' strength would give the ions' part of the permittivity. The shifts are means along axis 3, for a field or a strain along it, and linearity is tested only there. Coordinations are Hoppe's effective ones.", "known_errors": ["Mean errors of r²SCAN+rVV10 against measurements at room temperature, with marks that were set beforehand: undoped wurtzites' stiffness, 5% on 15 values (mark 10%); undoped wurtzites' piezoelectric constants, 17% on 6 values (mark 20%); undoped wurtzites' static permittivity, 8% on 5 values (mark 15%); AlScN's stiffness, 5% on 14 values (mark 10%) and 8% on 6 changes with doping (mark 50%); AlScN's piezoelectric constants e, 10% on 11 values (mark 20%) and 22% on 2 changes with doping (mark 50%); AlScN's piezoelectric constants d, 13% on 7 values (mark 30%); d33 in wurtzite alloys other than AlScN, 57% on 4 values (mark 30%), which misses; their gain in d33, 37% on 6 changes with doping (mark 50%); AlN alloys' coupling, 36% on 7 values (mark 30%) and 65% on 2 changes with doping (mark 50%), which misses; AlN alloys' sound speed, 6% on 5 values (mark 7%) and 20% on 3 changes with doping (mark 50%); AlN alloys' static permittivity, 19% on 8 values (mark 20%); wurtzites' optical permittivity, 12% on 11 values (mark 10%) and 37% on 5 changes with doping (mark 50%), which misses.", "For AlN and its alloys alone, the sizes were off by these amounts: static permittivity −35 to +15% (9 values); constants e −13 to +24% (14 values); constants d −22 to +28% (9 values); coupling −4 to +94% (7 values); stiffness −16 to +14% (19 values); optical permittivity −6 to −3% (3 values).", "Most alloys' measured values are films' or resonators', and laboratories differ by up to about half, so that error may not all be the method's. Strained films, GaN's piezoelectric constants and hosts other than AlN, GaN and ZnO weren't checked against measurements.", "Against denser k-meshes, in three alloys, the semilocal permittivities, stiffnesses and e33 moved by 0.2% at most, and the shears' e by under 2%.", "In 8 polar cells VASP, along our DFT code's patterns of shifts, differed on average by 12.6% in the ions' part of ε33, 1.2% in e33 and 0.3% in C33.", "In 12 nitride alloys, the standard deviation between two or three quasi-random arrangements was 0 to 8% in e33, 1 to 12% in d33f and 0 to 5% in ε33."], "phases": {"wurtzite": {"static_permittivity_33": {"r²SCAN+rVV10": 12.15, "r²SCAN": 12.19, "PBEsol": 12.9, "LDA": 12.6, "HSE06": 11.93}, "static_permittivity_11": {"r²SCAN+rVV10": 9.59, "r²SCAN": 9.64, "PBEsol": 10.18, "LDA": 9.94, "HSE06": 9.38}, "optical_permittivity_33": {"r²SCAN+rVV10": 5.38, "r²SCAN": 5.36, "PBEsol": 5.89, "LDA": 5.8, "HSE06": 5.1}, "optical_permittivity_11": {"r²SCAN+rVV10": 5.14, "r²SCAN": 5.12, "PBEsol": 5.59, "LDA": 5.52, "HSE06": 4.89}, "e33_C_per_m2": {"r²SCAN+rVV10": 1.94, "r²SCAN": 1.87, "PBEsol": 1.97, "LDA": 2.07, "HSE06": 1.92}, "e31_C_per_m2": {"r²SCAN+rVV10": -0.67, "r²SCAN": -0.64, "PBEsol": -0.68, "LDA": -0.71, "HSE06": -0.65}, "e15_C_per_m2": {"r²SCAN+rVV10": -0.32, "r²SCAN": -0.3, "PBEsol": -0.32, "LDA": -0.34, "HSE06": -0.3}, "d33_pm_per_V": {"r²SCAN+rVV10": 13.1, "r²SCAN": 12.3, "PBEsol": 14.8, "LDA": 15.4, "HSE06": 12.8}, "d31_pm_per_V": {"r²SCAN+rVV10": -5.2, "r²SCAN": -4.9, "PBEsol": -5.9, "LDA": -6.1, "HSE06": -5.0}, "d15_pm_per_V": {"r²SCAN+rVV10": -3.6, "r²SCAN": -3.3, "PBEsol": -3.9, "LDA": -4.0, "HSE06": -3.3}, "d33f_pm_per_V": {"r²SCAN+rVV10": 7.89, "r²SCAN": 7.55, "PBEsol": 8.63, "LDA": 8.76, "HSE06": 7.8}, "e31f_C_per_m2": {"r²SCAN+rVV10": -1.65, "r²SCAN": -1.55, "PBEsol": -1.71, "LDA": -1.83, "HSE06": -1.61}, "thickness_coupling_kt2_percent": {"r²SCAN+rVV10": 12.5, "r²SCAN": 11.6, "PBEsol": 13.0, "LDA": 14.0, "HSE06": 12.4}, "C33_GPa": {"r²SCAN+rVV10": 246, "r²SCAN": 247, "PBEsol": 228, "LDA": 237, "HSE06": 247}, "C11_GPa": {"r²SCAN+rVV10": 299, "r²SCAN": 298, "PBEsol": 282, "LDA": 296, "HSE06": 302}, "C12_GPa": {"r²SCAN+rVV10": 140, "r²SCAN": 136, "PBEsol": 135, "LDA": 144, "HSE06": 138}, "C13_GPa": {"r²SCAN+rVV10": 123, "r²SCAN": 121, "PBEsol": 120, "LDA": 128, "HSE06": 123}, "C44_GPa": {"r²SCAN+rVV10": 89, "r²SCAN": 89, "PBEsol": 82, "LDA": 85, "HSE06": 91}, "sound_speed_along_c_km_per_s": {"r²SCAN+rVV10": 8.22, "r²SCAN": 8.22, "PBEsol": 7.95, "LDA": 8.05, "HSE06": 8.24}, "gap_eV": {"r²SCAN+rVV10": 3.2, "r²SCAN": 3.22, "PBEsol": 2.7, "LDA": 2.88, "HSE06": 3.97}, "lattice_constants_A": {"r²SCAN+rVV10": [3.282, 5.152], "r²SCAN": [3.286, 5.165], "PBEsol": [3.284, 5.152], "LDA": [3.258, 5.105], "HSE06": [3.283, 5.152]}, "what_explains_them_in_r²SCAN+rVV10": {"c_over_a": 1.57, "mean_u": 0.3875, "least_and_most_buckling_of_a_column_A": [0.4, 0.71], "volume_per_cation_site_A3": 24.03, "density_g_per_cm3": 4.155, "by_element": {"Al": {"coordination": 4.0, "bond_A": 1.909, "bader_charge_e": 2.49, "born_charge_11_33_e": [2.63, 2.72], "shift_against_N_pm_per_MV_per_cm": 0.24, "shift_against_N_pm_per_percent_of_strain": 0.84}, "In": {"coordination": 4.0, "bond_A": 2.129, "bader_charge_e": 1.54, "born_charge_11_33_e": [2.72, 2.91], "shift_against_N_pm_per_MV_per_cm": 0.33, "shift_against_N_pm_per_percent_of_strain": 1.44}, "Sc": {"coordination": 4.0, "bond_A": 2.084, "bader_charge_e": 1.89, "born_charge_11_33_e": [2.99, 3.27], "shift_against_N_pm_per_MV_per_cm": 0.43, "shift_against_N_pm_per_percent_of_strain": 2.23}, "N": {"coordination": 3.7, "bond_A": 1.962, "bader_charge_e": -2.18, "born_charge_11_33_e": [-2.73, -2.89]}}, "largest_shear_stress_that_the_held_shape_leaves_GPa": 0.3, "effective_polar_frequency_11_33_per_cm": [586, 501], "ions'_part_of_the_permittivity_33": {"linear": 6.77, "between fields of ±1 MV/cm": 6.76}, "with_the_ions_clamped": {"e33_C_per_m2": -0.6, "C33_GPa": 372}, "ions'_part_of_e33_C_per_m2": {"linear": 2.54, "between strains of ±0.5%": 2.54}}}}, "changes": {"from": "AlN with Sc on 25% of the cation sites, stress-free", "the wurtzite phase's static permittivity along c": {"r²SCAN+rVV10": 0.18, "r²SCAN": 0.21, "PBEsol": 0.1, "LDA": 0.02, "HSE06": 0.07, "methods_agree_on_the_sign": "too close to tell"}, "the wurtzite phase's e33, in C/m²": {"r²SCAN+rVV10": -0.31, "r²SCAN": -0.3, "PBEsol": -0.39, "LDA": -0.42, "HSE06": -0.35, "methods_agree_on_the_sign": "yes"}, "the wurtzite phase's d33 with its plane clamped, in pm/V": {"r²SCAN+rVV10": -1.17, "r²SCAN": -1.11, "PBEsol": -1.92, "LDA": -2.08, "HSE06": -1.4, "methods_agree_on_the_sign": "yes"}, "the wurtzite phase's thickness coupling kt², in %": {"r²SCAN+rVV10": -3.6, "r²SCAN": -3.4, "PBEsol": -5.0, "LDA": -5.5, "HSE06": -4.2, "methods_agree_on_the_sign": "yes"}, "the wurtzite phase's C33, in GPa": {"r²SCAN+rVV10": -2, "r²SCAN": -4, "PBEsol": 4, "LDA": 7, "HSE06": 1, "methods_agree_on_the_sign": "no"}}, "r²SCAN+rVV10_structure_of_the_wurtzite_phase": {"cell_A": [[9.845, 0.0, 0.0], [0.0, 11.369, 0.0], [0.0, 0.0, 10.304]], "fractional_positions": {"Al": "0.0014 0.0033 0.0011; 0.1617 0.2487 0.0085; 0.9973 0.1606 0.2478; 0.1658 0.4107 0.2462; 0.9954 0.0005 0.4999; 0.9950 0.1580 0.7549; 0.0030 0.4967 0.0052; 0.1595 0.9244 0.2563; 0.9995 0.5012 0.5015; 0.1616 0.7551 0.5087; 0.9965 0.6704 0.7531; 0.1589 0.9200 0.7467; 0.3360 0.1699 0.2558; 0.5005 0.4070 0.2602; 0.5110 0.2500 0.4980; 0.3329 0.4970 0.0147; 0.4969 0.7536 0.0045; 0.5030 0.9228 0.2515; 0.4983 0.7517 0.4990; 0.4967 0.9167 0.7523; 0.8404 0.2424 0.0037; 0.6680 0.1647 0.2513; 0.8338 0.2467 0.4994; 0.6741 0.1621 0.7517; 0.8381 0.7551 0.0014; 0.8363 0.9267 0.2450; 0.6688 0.4964 0.4964; 0.8427 0.9199 0.7580", "In": "0.1592 0.2480 0.4944; 0.1655 0.4172 0.7592; 0.0049 0.6709 0.2484; 0.6697 0.0043 0.5057; 0.8391 0.4074 0.7467; 0.6680 0.4985 0.0026; 0.8325 0.7507 0.4992; 0.6680 0.6749 0.7546", "Sc": "0.1598 0.7528 0.9871; 0.3249 0.9986 0.0069; 0.5008 0.2508 0.0018; 0.3328 0.9939 0.4858; 0.3322 0.1609 0.7452; 0.5011 0.4123 0.7388; 0.3318 0.6753 0.2431; 0.3314 0.5035 0.4812; 0.3345 0.6709 0.7456; 0.6701 0.9969 0.9891; 0.8368 0.4072 0.2502; 0.6638 0.6727 0.2420", "N": "0.0026 0.0032 0.1872; 0.1643 0.2449 0.1980; 0.9825 0.1565 0.4319; 0.1497 0.4236 0.4292; 0.9976 0.0011 0.6882; 0.1495 0.2390 0.7008; 0.0006 0.1653 0.9437; 0.1683 0.4158 0.9669; 0.0113 0.4930 0.1857; 0.1711 0.7743 0.1840; 0.0155 0.6598 0.4533; 0.1471 0.9126 0.4414; 0.0009 0.5171 0.6842; 0.1528 0.7579 0.6997; 0.9838 0.6547 0.9405; 0.1528 0.9266 0.9300; 0.3308 0.0047 0.2177; 0.5019 0.2464 0.2039; 0.3507 0.1733 0.4409; 0.5125 0.4093 0.4457; 0.3302 0.9859 0.6936; 0.5169 0.2357 0.6843; 0.3209 0.1716 0.9486; 0.4830 0.4209 0.9410; 0.3359 0.4860 0.2050; 0.4970 0.7692 0.1853; 0.3281 0.6865 0.4506; 0.5059 0.9044 0.4324; 0.3349 0.5026 0.6788; 0.4989 0.7664 0.6811; 0.3426 0.6584 0.9581; 0.4919 0.9068 0.9355; 0.6653 0.0039 0.1972; 0.8337 0.2321 0.1874; 0.6714 0.1810 0.4348; 0.8374 0.4145 0.4561; 0.6695 0.9959 0.7195; 0.8362 0.2276 0.6838; 0.6810 0.1741 0.9347; 0.8516 0.4039 0.9580; 0.6558 0.4913 0.2095; 0.8340 0.7693 0.1848; 0.6493 0.6576 0.4454; 0.8455 0.9246 0.4280; 0.6682 0.5020 0.6808; 0.8483 0.7635 0.7051; 0.6672 0.6844 0.9648; 0.8513 0.9135 0.9419"}}, "run_times": ["one phase's search with PET-MAD, and its r²SCAN+rVV10 relaxations in our DFT code, 2 runs (96 atoms): 117 to 184 s each on 8 vCPUs (AMD EPYC).", "r²SCAN+rVV10 relaxations and responses to fields and strains, for 1 phase, in our DFT code (96 atoms): 75 s on one H200.", "the phases relaxed again in r²SCAN, in our DFT code, with steps from PET-MAD (96 atoms): 44 s on 8 vCPUs (AMD EPYC).", "r²SCAN relaxations and responses to fields and strains, for 1 phase, in our DFT code (96 atoms): 42 s on one H200.", "the phases relaxed again in PBEsol, in our DFT code, with steps from PET-MAD (96 atoms): 66 s on 8 vCPUs (AMD EPYC).", "PBEsol relaxations and responses to fields and strains, for 1 phase, in our DFT code (96 atoms): 39 s on one H100.", "the phases relaxed again in LDA, in our DFT code, with steps from PET-MAD (96 atoms): 57 s on 8 vCPUs (AMD EPYC).", "LDA relaxations and responses to fields and strains, for 1 phase, in our DFT code (96 atoms): 72 s on one H100.", "HSE06 relaxations and responses to fields and strains, for 1 phase, in our DFT code (96 atoms): 141 s on one H200."]}